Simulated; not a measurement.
{"title": "an adsorbed TaF₃ taking F from the terrace, and leaving as TaF₄, on Ta(110) with 4 F on the cell's terrace", "sort": "a metal adatom's uptake of a ligand, and its desorption", "process": "chemical etching, by neutral molecules or atoms in a vacuum, with no ions, light or solvent", "equation": "*TaF₃ + *F → TaF₄(g)", "notation": "A star marks an atom or group that is bound to the metal, and (g) one molecule in the gas. The adatom is written with every ligand that touches it, whether or not that also touches the terrace.", "surface": "Ta(110), with one Ta adatom as *TaF₃, and 4 further F on the terrace in each cell (3.3 per nm²). A learned potential relaxed 240 arrangements, and DFT 3 of the lowest that have just those ligands on the adatom, a further F near it and a whole terrace. The lowest that kept those ligands and the terrace in DFT began the search for paths. But the energies count from a form that r²SCAN+rVV10 puts about 0.17 eV lower. It came from a later check, which compared the minima that DFT had already met with any new ones that a learned potential proposed and DFT relaxed, with the further F at any distance. Another may be lower still.", "series": [{"series": "A metal's adatom takes a ligand from the terrace and desorbs (the element that it takes: F; the atoms of that element that it already has: 3; its other ligands, which are O atoms: 0; the atoms of that element on the cell's terrace: 4)", "what_changes": "the metal and its face", "here": "Ta on Ta(110)"}, {"series": "A metal's adatom takes a ligand from the terrace and desorbs (the metal and its face: Ta on Ta(110); the atoms of that element that it already has: 3; its other ligands, which are O atoms: 0; the atoms of that element on the cell's terrace: 4)", "what_changes": "the element that it takes", "here": "F"}, {"series": "A metal's adatom takes a ligand from the terrace and desorbs (the metal and its face: Ta on Ta(110); the element that it takes: F; its other ligands, which are O atoms: 0; the atoms of that element on the cell's terrace: 4)", "what_changes": "the atoms of that element that it already has", "here": 3}, {"series": "A metal's adatom takes a ligand from the terrace and desorbs (the metal and its face: Ta on Ta(110); the element that it takes: F; the atoms of that element that it already has: 3; its other ligands, which are O atoms: 0)", "what_changes": "the atoms of that element on the cell's terrace", "here": 4}], "method": {"slab": "The slab was cut from the bulk crystal, with 4 atomic layers. The lowest 2 are held at the bulk's places. For this record DFT relaxed all but the 32 held atoms of the slab's 72 (Ta₆₅F₇), in a periodic cell of 11.41 by 11.41 Å at 109° (1.23 nm²) that is 22.5 Å high.", "dft": "Plane-wave PAW DFT, with a cutoff of 570 eV (around which the plane waves fade out), a 3×3 mesh of k-points shifted from Γ by 0.5 and 0.5 of a step, Gaussian smearing of 0.2 eV and a dipole correction. Each gas is one molecule in a box, at the same cutoff. Structures were converged on r²SCAN+rVV10's own forces, to 0.03 eV/Å unless a doubt says otherwise, by our optimiser, in which a learned potential only chooses the next point. Each energy is then a single point with a search for lower electronic states, magnetic ones included. The values in rev-vdW-DF2 and RPBE are such single points on r²SCAN+rVV10's structures, and not those methods' own minima or saddles. RPBE has no dispersion term, so can put a state that dispersion binds, as it does a large adsorbed molecule, far too high.", "search": "Paths were searched with the potential PET-MAD (PET-MAD-S 1.6, learned from r²SCAN without spin), with D3(BJ) added. From 4 choices of reacting atoms it relaxed 387 poses with the bonds half made, tried to climb from 22 of them to saddles, and drove the bonds from 40 other starts, and found 22 paths, repeats included. The choices were of these sorts: with F pulled along the terrace; with F pulled off the terrace. 6 of the lowest paths were then tried in DFT. Each saddle has a negative curvature in DFT, and was followed down on both sides. A lower path, or another reaction altogether, may exist. Beside those counts, a second search from 55 new starts, with another learned potential, offered DFT three further paths. The path from those searches leaves out a move of over 1 Å on the terrace. So a learned potential tried 265 hops, turns and uptakes, in search of a whole route, with any minima that the terrace's symmetry or an exchange of like atoms relates taken as one. DFT sized 1 route, by a few steps of relaxation at new minima, and across the proposed modes of new saddles. The record gives the best that DFT then followed, with each saddle converged and followed down on both sides. ", "zero_point_terms": "They are harmonic, from the vibrations of 8 atoms at and around the reacting bonds, with all the others held.", "warnings": "The optimiser's points go through the program's interface for dynamics, which can warn of a trajectory's energy whenever the search jumps to an unrelated structure. A real change of electronic state at a given structure shows against its single point, and is then listed as a doubt."}, "known_errors": ["This sort of step hasn't been checked against measurements. In a related check of 14 measured bonds of H, O, Cl and I atoms to metals, r²SCAN+rVV10 overbound by a mean 12% (28% in the four with a halogen), where RPBE erred by 5%.", "In 25 such steps whose site and path were searched again, from other seeds and harder, the barrier moved by a mean 0.09 eV (16%). It fell by 0.1 to 0.2 eV in four, and rose by 0.1 to 0.5 eV in six. ", "Energies are electronic ones, extrapolated to no smearing, with no zero-point, thermal or entropy terms and no spin–orbit coupling. They hold for this slab and coverage, and the slab's size wasn't varied for this case.", "The adatom stands for one that a step edge, an ion or earlier etching has supplied, and the cost of making it isn't included. Real metals often etch through a thicker reacted layer, or as dimers and trimers, which weren't calculated."], "doubts": ["The leaving molecule has an open shell, for which semilocal DFT without spin–orbit coupling is less sure. That bears only on the energies to the gas."], "reacting_bonds": {"mechanism_searched": "The adatom binds one more F, which may also stay bound to the terrace. The path ends at the adsorbed TaF₄, if that has a minimum, and the desorption is then given only as an energy.", "bonds_to_form": ["Ta65–F70"], "bonds_free_to_break_or_stay": ["Ta56–F70", "Ta57–F70", "Ta60–F70"]}, "outcome": "One saddle was found on the path. The step's largest rise is from the surface before the step to the products apart. At the path's end the new ligand is on 1 terrace atom.", "values": [{"quantity": "barrier"}, {"quantity": "reverse barrier"}, {"quantity": "largest rise", "definition": "Each method's own largest rise from one state to a later one, between the reactants and the products, among the states that it calculated. In r²SCAN+rVV10 it's from the surface before the step to the products apart.", "eV": {"r²SCAN+rVV10": 3.82, "rev-vdW-DF2": 3.25, "RPBE": 2.08}, "agreement": "The slab's 2 methods with dispersion span 0.57 eV, or 15% of r²SCAN+rVV10's value.", "zero_point_term_to_add_eV": {"r²SCAN+rVV10": -0.02}}, {"quantity": "reaction energy", "definition": "The energy of the products apart less that of the surface before the step. It's negative where the step releases energy. The surface after is the lowest of 4 relaxed forms.", "eV": {"r²SCAN+rVV10": 3.82, "rev-vdW-DF2": 3.25, "RPBE": 2.08}, "agreement": "The slab's 2 methods with dispersion agree on the sign, and span 0.57 eV, or 15% of r²SCAN+rVV10's value. RPBE, without dispersion, has the same sign as r²SCAN+rVV10.", "zero_point_term_to_add_eV": {"r²SCAN+rVV10": -0.02}}, {"quantity": "reaction energy before anything leaves", "definition": "The energy of the path's end less that of the surface before the step. The path's end may not be the adsorbed product's lowest form.", "eV": {"r²SCAN+rVV10": 0.25, "rev-vdW-DF2": 0.18, "RPBE": 0.1}, "agreement": "The slab's 2 methods with dispersion agree on the sign, and span 0.07 eV, or 28% of r²SCAN+rVV10's value. RPBE, without dispersion, has the same sign as r²SCAN+rVV10.", "zero_point_term_to_add_eV": {"r²SCAN+rVV10": 0.0}}, {"quantity": "desorption energy of what leaves", "definition": "The energy of the products apart less that of the path's end. It includes the surface's relaxation afterwards, and no barrier to it was searched for. The path's end may not be the adsorbed product's lowest form.", "eV": {"r²SCAN+rVV10": 3.57, "rev-vdW-DF2": 3.07, "RPBE": 1.97}, "agreement": "The slab's 2 methods with dispersion agree on the sign, and span 0.50 eV, or 14% of r²SCAN+rVV10's value. RPBE, without dispersion, has the same sign as r²SCAN+rVV10.", "zero_point_term_to_add_eV": {"r²SCAN+rVV10": -0.02}}, {"quantity": "reaction energy to the lowest adsorbed product found", "definition": "The energy of the lowest adsorbed product of a separate search, to which no path is given, less that of the surface before the step. In it the adatom is on 4 terrace atoms, and has F at 1.87 Å (clear of the terrace), F at 2.01 Å (on 1 terrace atom), F at 2.02 Å (on 1 terrace atom) and F at 2.04 Å (on 1 terrace atom).", "eV": {"r²SCAN+rVV10": -0.04, "rev-vdW-DF2": -0.1, "RPBE": -0.17}, "agreement": "The slab's 2 methods with dispersion agree on the sign, and span 0.06 eV. RPBE, without dispersion, has the same sign as r²SCAN+rVV10."}, {"quantity": "desorption energy from the lowest adsorbed product found", "definition": "The energy of the products apart less that of this adsorbed product. No barrier to it was searched for.", "eV": {"r²SCAN+rVV10": 3.86, "rev-vdW-DF2": 3.35, "RPBE": 2.24}, "agreement": "The slab's 2 methods with dispersion agree on the sign, and span 0.51 eV, or 13% of r²SCAN+rVV10's value. RPBE, without dispersion, has the same sign as r²SCAN+rVV10."}], "notes": ["Where two minima follow each other on the path, the saddle between them wasn't located. They can differ in conformation or in bonding.", "In the surface after the step the other adsorbed F atoms are in the lowest arrangement that was relaxed for this record, so the energies to the gas include their rearranging.", "rev-vdW-DF2's values are less sure, since the program warned of the surface before the step (density in vacuum).", "RPBE's values are less sure, since the program warned of the surface before the step (density in vacuum)."], "states": {"about": "All of these are r²SCAN+rVV10's, unless a key names another method. An atom's number is its place in the cell, and a bonded neighbour is any atom within about 1.3 times the sum of the covalent radii, which at a saddle can be a mere contact. Energies count from the surface before the step, with any arriving gas far away. An imaginary wavenumber is from DFT's curvature along a direction that the optimiser's model gave, so its size is a lower limit. Atoms' moments are Hirshfeld's. Where a molecule has no bound empty level, its LUMO is a state of its box. A d band's centre is taken from 10 eV below the Fermi level to 5 eV above. The dipole is the whole cell's, and is positive where its positive end is on top.", "in_order": [{"state": "the surface before the step", "is": "a minimum", "energy_eV": 0.0, "lengths_Å": {"Ta65–F70": 5.18, "Ta56–F70": 2.2, "Ta57–F70": 2.26, "Ta60–F70": 2.21}, "bonded_neighbours_Å": {"Ta56": "F70 2.20, 10 Ta at 2.78 to 3.29", "Ta57": "F71 2.20, F70 2.26, 10 Ta at 2.78 to 3.33", "Ta60": "F70 2.21, F72 2.30, 10 Ta at 2.79 to 3.35", "Ta65": "F68 1.90, F66 2.03, F67 2.03, Ta61 2.69, Ta50 2.89, Ta62 2.96, Ta49 2.96", "F70": "Ta56 2.20, Ta60 2.21, Ta57 2.26"}, "bader_charges_e": {"Ta56": 0.2, "Ta57": 0.33, "Ta60": 0.31, "Ta65": 1.42, "F70": -0.78}, "work_function_eV": 5.15, "d_band_centres_from_the_fermi_level_eV": {"Ta56": 0.55, "Ta57": 0.68, "Ta60": 0.69, "Ta65": 0.39}, "dipole_e_Å": -0.09}, {"state": "the path's start", "is": "a minimum", "energy_eV": 0.0, "lengths_Å": {"Ta65–F70": 5.18, "Ta56–F70": 2.2, "Ta57–F70": 2.26, "Ta60–F70": 2.21}}, {"state": "intermediate 1", "is": "a minimum", "energy_eV": 0.13, "lengths_Å": {"Ta65–F70": 4.47, "Ta56–F70": 2.22, "Ta57–F70": 2.29, "Ta60–F70": 2.2}, "other_bonds_since_the_reactants": "Ta64–Ta65 and Ta64–F68 formed, and Ta50–Ta65, Ta62–Ta65 and Ta62–F67 parted"}, {"state": "the saddle", "is": "a saddle", "energy_eV": 0.73, "lengths_Å": {"Ta65–F70": 2.72, "Ta56–F70": 3.63, "Ta57–F70": 2.33, "Ta60–F70": 2.12}, "angles_deg": {"Ta56–F70–Ta65": 157, "Ta57–F70–Ta65": 101, "Ta60–F70–Ta65": 105}, "imaginary_wavenumber_per_cm": 104, "bonded_neighbours_Å": {"Ta56": "10 Ta at 2.70 to 3.37", "Ta57": "F71 2.24, F70 2.33, 10 Ta at 2.80 to 3.37", "Ta60": "F70 2.12, F72 2.35, 10 Ta at 2.80 to 3.39", "Ta65": "F67 1.87, F68 1.95, F66 1.95, Ta61 2.57, Ta64 3.16, Ta49 3.20", "F70": "Ta60 2.12, Ta57 2.33"}, "bader_charges_e": {"Ta56": -0.08, "Ta57": 0.38, "Ta60": 0.45, "Ta65": 1.71, "F70": -0.79}, "work_function_eV": 4.58, "dipole_e_Å": 0.3, "other_bonds_since_the_reactants": "Ta64–Ta65 and Ta64–F68 formed, and Ta50–Ta65, Ta62–Ta65 and Ta62–F67 parted"}, {"state": "the path's end", "is": "a minimum", "energy_eV": 0.25, "lengths_Å": {"Ta65–F70": 2.06, "Ta56–F70": 4.29, "Ta57–F70": 3.54, "Ta60–F70": 2.17}, "bonded_neighbours_Å": {"Ta56": "10 Ta at 2.70 to 3.30", "Ta57": "F71 2.23, 10 Ta at 2.78 to 3.29", "Ta60": "F70 2.17, F72 2.39, 11 Ta at 2.81 to 3.52", "Ta65": "F67 1.87, F68 2.00, F66 2.02, F70 2.06, Ta61 2.60, Ta64 3.07, Ta49 3.33, Ta60 3.37", "F70": "Ta65 2.06, Ta60 2.17"}, "bader_charges_e": {"Ta56": -0.06, "Ta57": 0.15, "Ta60": 0.47, "Ta65": 1.79, "F70": -0.76}, "work_function_eV": 4.74, "dipole_e_Å": 0.19, "other_bonds_since_the_reactants": "Ta60–Ta65, Ta64–Ta65 and Ta64–F68 formed, and Ta50–Ta65, Ta62–Ta65 and Ta62–F67 parted"}, {"state": "the surface after the step", "is": "a minimum", "bonded_neighbours_Å": {"Ta56": "10 Ta at 2.73 to 3.29", "Ta57": "F69 2.26, 10 Ta at 2.78 to 3.31", "Ta60": "F71 2.32, 10 Ta at 2.79 to 3.30"}, "bader_charges_e": {"Ta56": -0.1, "Ta57": 0.09, "Ta60": 0.07}, "work_function_eV": 4.79, "dipole_e_Å": 0.17}, {"state": "the leaving gas", "is": "a molecule of TaF₄", "lengths_Å": {"Ta65–F70": 1.86}, "bonded_neighbours_Å": {"Ta65": "F68 1.86, F66 1.86, F70 1.86, F67 1.86", "F70": "Ta65 1.86"}, "bader_charges_e": {"Ta65": 2.65, "F70": -0.66}, "moments_muB": {"molecule": 1.0, "Ta65": 0.88}, "homo_lumo_gap_eV": {"r²SCAN+rVV10": 2.52}}]}, "structures": {"about": "Positions in Å of the reacting groups and the atoms that hold them, with the vacuum along +z. The minima and saddles are r²SCAN+rVV10's. The slab is periodic in its plane, so two bonded atoms may be printed a cell apart.", "the path's start": "Ta49 3.86 5.48 13.16; Ta50 2.85 8.17 12.84; Ta56 -3.86 2.72 12.91; Ta57 -1.82 5.30 12.95; Ta60 -0.84 2.61 12.95; Ta61 0.96 5.25 12.79; Ta62 0.02 8.02 13.13; Ta64 1.95 2.58 12.88; Ta65 1.80 6.56 14.99; F66 3.56 5.60 15.23; F67 0.23 7.83 15.20; F68 1.38 5.97 16.74; F70 -2.35 3.54 14.28", "the saddle": "Ta49 3.82 5.44 13.11; Ta50 2.84 8.13 12.89; Ta56 -3.89 2.72 12.78; Ta57 -1.77 5.33 12.99; Ta60 -0.92 2.67 13.02; Ta61 1.05 5.40 12.69; Ta62 0.02 8.03 12.91; Ta64 1.91 2.63 12.96; Ta65 1.44 4.84 15.16; F66 3.34 5.25 15.37; F67 0.43 6.04 16.19; F68 1.58 2.90 15.20; F70 -1.08 3.94 14.72", "the path's end": "Ta49 3.77 5.45 13.17; Ta50 2.84 8.13 12.87; Ta56 -3.80 2.74 12.80; Ta57 -1.84 5.33 12.90; Ta60 -0.81 2.73 13.20; Ta61 0.96 5.34 12.73; Ta62 0.03 8.04 12.89; Ta64 1.99 2.56 12.89; Ta65 1.28 4.49 15.16; F66 3.22 5.08 15.28; F67 0.54 5.77 16.31; F68 2.21 2.72 15.03; F70 -0.30 3.18 15.26"}, "run_times": ["search for an adatom's site with the learned potential PET-MAD and D3(BJ), 2 runs (72 atoms): 377 to 469 s each on 16 vCPUs (AMD EPYC, Intel Xeon).", "r²SCAN+rVV10 relaxation, with the learned potential PET-MAD choosing the steps, 14 runs (67 to 72 atoms): 275 to 961 s each on 16 vCPUs (AMD EPYC, AMD EPYC 9755, Intel Xeon, Intel Xeon 6975P-C).", "r²SCAN+rVV10 single point, with a search for lower electronic states, 17 runs (67 to 72 atoms): 1,973 to 6,286 s each on 16 vCPUs (AMD EPYC, AMD EPYC 9755, Intel Xeon, Intel Xeon 6975P-C).", "r²SCAN+rVV10 relaxations of a molecule in the DFT code, from several shapes and spins (5 atoms): 1,522 s on 8 vCPUs (Intel Xeon).", "starts for a second search with the learned potential PET-MAD and D3(BJ), 2 runs (72 atoms): 173 to 176 s each on 8 vCPUs (AMD EPYC).", "searches for saddles and their ends with a learned potential, and not DFT, 7 runs (72 atoms): 25 to 56 s each on one shared H100.", "single points on a second search's paths with the learned potential PET-MAD and D3(BJ), 2 runs (72 atoms): 68 to 81 s each on 4 vCPUs (AMD EPYC).", "search for the step's paths with the learned potential PET-MAD and D3(BJ), 2 runs (72 atoms): 1,172 to 2,797 s each on 16 vCPUs (AMD EPYC, Intel Xeon).", "r²SCAN+rVV10 search for saddles and their ends in the DFT code, with the learned potential PET-MAD choosing the steps, 2 runs (72 atoms): 14,755 to 18,249 s each on 16 vCPUs (AMD EPYC, AMD EPYC 9755).", "a run of the DFT code that needed more memory, 2 runs (72 atoms): 1,568 to 1,597 s each on 16 vCPUs (AMD EPYC 9755, Intel Xeon).", "r²SCAN+rVV10 single point, with a search for lower electronic states, 2 runs (72 atoms): 833 to 1,724 s each on 32 vCPUs (AMD EPYC, AMD EPYC 9755).", "relaxations with the learned potential PET-MAD and D3(BJ) (67 atoms): 230 s on 8 vCPUs (AMD EPYC).", "r²SCAN+rVV10 relaxation of a molecule in the DFT code, with the learned potential PET-MAD choosing the steps, 2 runs (5 atoms): 193 to 198 s each on 8 vCPUs (Intel Xeon).", "r²SCAN+rVV10 single point of a molecule in the DFT code, with a search for lower electronic states, 2 runs (5 atoms): 36 to 132 s each on 8 vCPUs (AMD EPYC, Intel Xeon).", "rev-vdW-DF2 single point of a molecule in the DFT code, with a search for lower electronic states (5 atoms): 95 s on 8 vCPUs (Intel Xeon).", "RPBE single point of a molecule in the DFT code, with a search for lower electronic states (5 atoms): 63 s on 8 vCPUs (Intel Xeon).", "rev-vdW-DF2 single point, with a search for lower electronic states, 2 runs (72 atoms): 1,338 to 1,689 s each on 16 vCPUs (AMD EPYC 9755, Intel Xeon 6975P-C).", "RPBE single point, with a search for lower electronic states, 2 runs (72 atoms): 859 to 1,271 s each on 16 vCPUs (AMD EPYC 9755, Intel Xeon 6975P-C).", "rev-vdW-DF2 single points on 3 structures in the DFT code, with a search for lower electronic states, 2 runs (72 atoms): 4,940 to 6,400 s each on 16 vCPUs (AMD EPYC 9755).", "RPBE single points on 3 structures in the DFT code, with a search for lower electronic states, 2 runs (72 atoms): 4,272 to 5,349 s each on 16 vCPUs (AMD EPYC 9755).", "r²SCAN+rVV10 force constants by finite differences in the DFT code, 7 runs (67 to 72 atoms): 2,257 to 9,246 s each on 16 vCPUs (AMD EPYC, AMD EPYC 9755, Intel Xeon).", "r²SCAN+rVV10 force constants by finite differences in the DFT code (5 atoms): 409 s on 8 vCPUs (AMD EPYC 9755).", "relaxations with a learned potential, and not DFT (72 atoms): 1 s on one shared H100.", "r²SCAN+rVV10 rough relaxation of a proposed saddle across its mode in the DFT code, with the learned potential PET-MAD choosing the steps, 2 runs (72 atoms): 389 to 775 s each on 16 vCPUs (AMD EPYC 9755, Intel Xeon 6975P-C).", "r²SCAN+rVV10 rough relaxation of a proposed minimum in the DFT code, with the learned potential PET-MAD choosing the steps (72 atoms): 434 s on 16 vCPUs (Intel Xeon 6975P-C)."]}